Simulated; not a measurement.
{"material": "amorphous SiO₂/largely crystalline HfO₂ with an oxide layer of 50% Al and 50% Tm", "family": "dipole layers between amorphous silica and largely crystalline hafnia", "design": {"dopant": "Tm", "codopant": "Al", "share": 50}, "added_cations_1e14_per_cm2": {"Al": 3.63, "Tm": 3.63}, "method": "Learned potentials made this structure. NEP89 quenched the two films, and PET-MAD relaxed them, and then, with every mass set to 25 u, melted the middle of the stack at 5000 K, held it at 3200 K for 4.5 ps, cooled it to 1400 K in 9 ps and then to 100 K, and relaxed it. r²SCAN in our DFT code at 500 eV (PAW, Γ point, dipole correction) then relaxed it for up to 12 steps, towards 0.12 eV/Å. Atoms tagged 0 stayed where the potentials put them, and those tagged 2 moved as one body. The undoped stacks' and crystalline oxides' values were calculated beforehand in our DFT code, with the same PAW files. A threshold shift is the vacuum step of a blank, which is the same stack with a layer of HfO₂, less this stack's. The learned potential is poor for open 4f shells, so it melted Lu in place of Tm, and only the DFT relaxation tells the two apart. There Tm is trivalent, with its 4f electrons held in the core, so their levels are left out of the gap.", "check_against_measurements": "This method missed its check: for six elements, differences between mean shifts were 0.32 V off, where 0.25 was allowed and predicting no change gives 0.44. That supports a large change's direction, and not its size. The other quantities are unchecked. Measured with Al alone, in other stacks: +40 mV for each 10¹⁴/cm² (Suarez-Segovia et al., IEEE Electron Device Letters), and +0.12 V for 0.56 nm of its oxide (Zheng et al., IEEE Transactions on Electron Devices, 2022). No measured shift was compared for Tm.", "limits": "There is no silicon channel, gate metal or fixed charge, and the layer was put at the interface by hand. The potentials have no explicit long-range electrostatics. PET-MAD's energies favour large dipoles more than r²SCAN's do, so it probably exaggerates differences between layers. The slab's free faces can set its gap. The melt's height is fixed by an assumed volume for each oxide, which the added thickness mostly repeats.", "note": "This is one small glass. Its step scatters from glass to glass by 0.6 to 1.2 V, depending on the layer, so only the mean of many is a prediction. A state's shares are as our DFT code divides it among the atoms, and another division would give other shares.", "caution": "Some of these results are doubtful; see the notes after them.", "zero_of_the_shifts": "The blank only adds HfO₂ to HfO₂, which should shift nothing, yet its vacuum step lies 0.26 ± 0.05 V from that of the stack with no layer, for an unknown cause. So the zero of these shifts is unsure by about that much, and those from the blank were mostly more negative than the measured ones. This layer's mean shift is negative from the blank and positive from the stack with no layer, so the calculation doesn't show which way it moves a threshold.", "threshold_shift_of_all_cells_V": {"mean": -0.088, "standard_error": 0.086, "cells": 127, "mean_from_the_stack_with_no_layer": 0.173}, "r2SCAN": {"vacuum_step_hafnia_less_silica_eV": -3.083, "slab_gap_eV": 3.172, "highest_filled_state_shares": {"O": 0.96, "Si": 0.03, "Hf": 0.0, "Tm": 0.0, "Al": 0.01}, "lowest_empty_state_shares": {"O": 0.4, "Si": 0.0, "Hf": 0.6, "Tm": 0.0, "Al": 0.0}, "threshold_shift_V": 1.912, "largest_force_left_eV_per_angstrom": 0.423, "dopants": {"Al": {"effective_coordination_number": 4.6, "oxygen_bond_angstrom": 1.82, "share_of_its_oxygens_on_Si": 0.27, "share_of_its_oxygens_on_Hf": 0.6}, "Tm": {"effective_coordination_number": 4.84, "oxygen_bond_angstrom": 2.219, "share_of_its_oxygens_on_Si": 0.47, "share_of_its_oxygens_on_Hf": 0.59}}, "Si_O_Si_bridges": 42, "oxygens_on_one_Si": 12, "O_O_bonds": 0}, "structure_from_the_learned_potentials": {"cell_angstrom": [10.5, 10.5, 28.0], "elements": "O O O O O Si Si O O O O O O O Si O O Si O O O Si Si Si Si O O Si O O O Si O Si O O O O O O O Si O O O Si O Si O O Si Si O O Si O Si O O Si Si O O O Si O Si O O Si O Si Hf Hf Hf Hf Hf O O O O Hf O O Hf O Hf Hf Hf O O O O Hf O Hf O O O O O O O O O O O O O O O Hf Hf O Hf O Hf O O O Hf O Hf O O O O Hf O Hf O Hf Hf Hf O O O O O O O O O Hf O O O O Tm Tm O O O Tm O Al Tm Al O O Al O O Al", "tags": "11101111001111100001111010001011000001101101100001000001001011000110000121212121212221212211122211122221221121121221221211112211111121221221221111111111111111111111", "positions_angstrom": [[0.882, 6.97, 14.155], [2.999, 8.22, 12.954], [2.086, 4.492, 9.844], [6.349, 4.383, 5.503], [7.032, 8.888, 9.105], [3.286, 7.407, 11.56], [1.891, 4.655, 11.456], [2.39, 7.866, 10.298], [3.03, 7.819, 5.856], [0.044, 4.913, 8.234], [10.284, 0.313, 9.656], [8.2, 3.962, 11.916], [7.838, 9.574, 11.537], [6.497, 3.164, 9.624], [2.165, 7.917, 14.369], [4.617, 9.996, 6.024], [5.6, 1.878, 5.51], [1.66, 4.864, 8.29], [2.139, 3.711, 7.258], [2.758, 5.939, 11.909], [7.236, 0.612, 13.446], [6.77, 3.515, 11.215], [2.504, 9.035, 9.183], [7.954, 4.515, 5.768], [6.124, 6.444, 10.611], [3.749, 8.804, 8.205], [10.024, 2.492, 7.189], [2.183, 3.877, 5.637], [5.365, 0.119, 11.434], [4.959, 3.397, 7.583], [7.083, 6.081, 15.844], [9.72, 3.634, 12.382], [3.728, 3.622, 5.207], [8.817, 10.15, 5.904], [9.662, 0.844, 5.172], [1.021, 2.878, 5.042], [1.15, 9.013, 8.202], [5.856, 2.662, 12.238], [6.192, 6.458, 8.978], [2.187, 6.271, 7.695], [0.311, 4.809, 11.9], [3.906, 0.771, 10.953], [5.723, 0.973, 7.982], [9.495, 8.398, 9.658], [2.91, 10.312, 10.097], [6.803, 7.678, 8.055], [1.872, 5.429, 5.228], [10.202, 9.527, 8.686], [5.679, 7.827, 6.886], [3.079, 1.134, 12.331], [5.149, 3.364, 5.955], [10.038, 2.383, 5.561], [9.385, 9.998, 7.405], [8.171, 4.303, 7.383], [5.798, 0.552, 6.4], [4.213, 1.994, 9.904], [9.48, 3.697, 8.131], [8.848, 3.365, 5.021], [10.184, 2.171, 11.918], [4.233, 8.568, 6.69], [6.949, 0.417, 11.806], [9.301, 3.086, 9.558], [7.244, 10.468, 6.02], [8.555, 5.945, 5.251], [9.135, 7.288, 5.97], [2.412, 3.733, 12.716], [5.364, 2.376, 8.794], [8.223, 7.359, 7.329], [0.26, 7.228, 6.148], [1.817, 6.752, 6.184], [8.934, 8.699, 5.169], [8.037, 8.508, 10.362], [0.989, 1.326, 22.542], [5.183, 4.99, 18.82], [3.583, 3.076, 21.457], [10.424, 8.246, 18.78], [8.831, 6.576, 21.434], [1.13, 6.472, 18.957], [2.467, 4.825, 21.162], [7.746, 1.497, 10.949], [7.712, 4.827, 21.15], [5.977, 10.35, 14.803], [4.954, 3.08, 22.931], [7.396, 10.071, 22.967], [6.248, 1.325, 22.554], [1.104, 10.015, 19.02], [3.584, 6.578, 21.455], [2.565, 2.819, 17.215], [8.829, 10.076, 21.433], [2.14, 3.074, 22.978], [1.246, 3.003, 18.852], [1.394, 8.252, 17.283], [9.021, 10.19, 19.177], [6.248, 4.826, 22.551], [10.198, 3.076, 22.909], [0.993, 4.824, 22.544], [6.323, 9.921, 18.531], [3.932, 1.18, 17.286], [4.299, 5.389, 17.114], [4.993, 1.332, 20.972], [4.994, 8.326, 20.971], [7.397, 6.576, 22.965], [2.139, 6.577, 22.971], [1.429, 1.149, 17.136], [7.713, 8.326, 21.146], [10.24, 1.33, 20.953], [7.716, 3.008, 15.849], [9.141, 3.08, 19.301], [10.241, 8.33, 20.954], [6.752, 4.334, 17.754], [7.454, 0.071, 16.107], [6.25, 8.324, 22.549], [8.084, 6.406, 17.565], [7.396, 3.077, 22.967], [0.992, 8.327, 22.542], [3.818, 6.591, 19.318], [3.582, 10.079, 21.454], [4.952, 10.079, 22.926], [4.143, 3.146, 19.044], [2.138, 10.077, 22.975], [2.212, 0.85, 14.188], [9.142, 6.485, 19.369], [5.142, 1.22, 18.854], [4.006, 8.347, 17.297], [10.199, 6.577, 22.908], [4.953, 6.578, 22.931], [6.939, 1.806, 18.312], [2.52, 9.926, 17.521], [9.278, 4.735, 17.347], [2.6, 6.57, 17.477], [9.24, 1.497, 17.265], [0.099, 4.726, 18.841], [8.83, 3.077, 21.434], [0.035, 1.278, 18.802], [2.465, 1.329, 21.159], [10.241, 4.825, 20.956], [5.303, 4.474, 14.736], [2.468, 8.33, 21.161], [4.991, 4.831, 20.971], [9.059, 8.082, 17.348], [10.197, 10.082, 22.908], [7.712, 1.326, 21.156], [6.393, 6.786, 18.677], [5.164, 8.362, 18.907], [2.437, 2.772, 15.18], [9.89, 3.684, 14.028], [7.554, 7.111, 11.027], [3.805, 10.048, 19.311], [8.927, 1.513, 14.884], [4.336, 3.0, 13.541], [2.306, 9.456, 15.074], [4.865, 7.347, 11.19], [4.422, 1.066, 14.612], [5.103, 6.647, 15.206], [0.329, 0.845, 14.392], [9.454, 1.604, 10.43], [1.168, 4.806, 14.41], [7.837, 0.243, 17.847], [2.988, 6.834, 15.346], [5.974, 4.996, 11.266], [8.158, 3.058, 17.675], [1.63, 4.771, 16.953], [5.614, 8.513, 14.555], [6.662, 4.352, 15.821]]}, "structure_after_r2SCAN": {"cell_angstrom": [10.5, 10.5, 28.0], "elements": "O O O O O Si Si O O O O O O O Si O O Si O O O Si Si Si Si O O Si O O O Si O Si O O O O O O O Si O O O Si O Si O O Si Si O O Si O Si O O Si Si O O O Si O Si O O Si O Si Hf Hf Hf Hf Hf O O O O Hf O O Hf O Hf Hf Hf O O O O Hf O Hf O O O O O O O O O O O O O O O Hf Hf O Hf O Hf O O O Hf O Hf O O O O Hf O Hf O Hf Hf Hf O O O O O O O O O Hf O O O O Tm Tm O O O Tm O Al Tm Al O O Al O O Al", "tags": "11101111001111100001111010001011000001101101100001000001001011000110000121212121212221212211122211122221221121121221221211112211111121221221221111111111111111111111", "positions_angstrom": [[0.903, 6.91, 14.222], [2.913, 8.265, 12.857], [2.221, 4.49, 9.775], [6.349, 4.383, 5.503], [7.035, 8.846, 9.139], [3.201, 7.423, 11.488], [1.873, 4.65, 11.34], [2.318, 7.897, 10.246], [3.03, 7.819, 5.856], [0.044, 4.913, 8.234], [10.363, 0.296, 9.664], [8.117, 4.16, 11.754], [7.818, 9.376, 11.587], [6.552, 3.226, 9.562], [2.246, 7.776, 14.296], [4.617, 9.996, 6.024], [5.6, 1.878, 5.51], [1.66, 4.864, 8.29], [2.139, 3.711, 7.258], [2.588, 5.998, 11.88], [7.345, 0.681, 13.1], [6.68, 3.681, 11.118], [2.49, 9.059, 9.142], [7.954, 4.515, 5.768], [6.018, 6.468, 10.542], [3.749, 8.804, 8.205], [10.024, 2.492, 7.189], [2.183, 3.877, 5.637], [5.358, 0.019, 11.312], [4.959, 3.397, 7.583], [7.308, 5.915, 15.459], [9.615, 3.706, 12.175], [3.728, 3.622, 5.207], [8.817, 10.15, 5.904], [9.662, 0.844, 5.172], [1.021, 2.878, 5.042], [1.15, 9.013, 8.202], [5.982, 2.624, 12.078], [6.125, 6.449, 8.926], [2.187, 6.271, 7.695], [0.257, 4.681, 11.53], [3.944, 0.749, 10.852], [5.723, 0.973, 7.982], [9.512, 8.37, 9.652], [2.897, 10.351, 10.022], [6.803, 7.678, 8.055], [1.872, 5.429, 5.228], [10.202, 9.527, 8.686], [5.679, 7.827, 6.886], [3.155, 1.145, 12.236], [5.149, 3.364, 5.955], [10.038, 2.383, 5.561], [9.385, 9.998, 7.405], [8.171, 4.303, 7.383], [5.798, 0.552, 6.4], [4.272, 2.022, 9.891], [9.48, 3.697, 8.131], [8.848, 3.365, 5.021], [9.685, 2.076, 11.995], [4.233, 8.568, 6.69], [6.969, 0.271, 11.526], [9.366, 3.079, 9.579], [7.244, 10.468, 6.02], [8.555, 5.945, 5.251], [9.135, 7.288, 5.97], [2.398, 3.729, 12.573], [5.41, 2.388, 8.768], [8.223, 7.359, 7.329], [0.26, 7.228, 6.148], [1.817, 6.752, 6.184], [8.934, 8.699, 5.169], [8.059, 8.391, 10.357], [1.341, 1.024, 22.137], [5.47, 4.652, 18.456], [3.936, 2.774, 21.052], [10.732, 7.998, 18.388], [9.184, 6.274, 21.029], [1.436, 6.19, 18.666], [2.819, 4.523, 20.757], [7.676, 1.087, 10.381], [8.064, 4.525, 20.744], [6.187, 10.296, 14.459], [5.306, 2.778, 22.526], [7.749, 9.768, 22.562], [6.601, 1.023, 22.148], [1.408, 9.774, 18.624], [3.937, 6.276, 21.049], [2.964, 2.701, 16.951], [9.182, 9.774, 21.028], [2.493, 2.772, 22.573], [1.574, 2.781, 18.488], [1.76, 7.955, 17.013], [9.357, 9.913, 18.761], [6.601, 4.524, 22.146], [10.551, 2.774, 22.504], [1.345, 4.522, 22.139], [6.686, 9.628, 18.151], [4.256, 0.94, 16.951], [4.264, 4.661, 16.901], [5.346, 1.03, 20.567], [5.346, 8.024, 20.565], [7.75, 6.274, 22.56], [2.492, 6.274, 22.566], [1.806, 0.93, 16.768], [8.065, 8.024, 20.741], [10.593, 1.028, 20.547], [7.893, 2.788, 15.413], [9.448, 2.831, 18.889], [10.594, 8.028, 20.549], [7.004, 4.076, 17.331], [7.67, -0.156, 15.729], [6.602, 8.022, 22.144], [8.385, 6.15, 17.147], [7.749, 2.775, 22.562], [1.345, 8.025, 22.137], [4.163, 6.305, 18.926], [3.934, 9.777, 21.048], [5.305, 9.777, 22.52], [4.478, 2.794, 18.799], [2.49, 9.775, 22.57], [2.436, 0.705, 14.1], [9.438, 6.185, 18.957], [5.493, 0.904, 18.472], [4.424, 7.924, 16.839], [10.552, 6.275, 22.503], [5.305, 6.276, 22.525], [7.254, 1.55, 17.927], [2.84, 9.701, 17.159], [9.506, 4.453, 16.907], [2.871, 6.253, 17.202], [9.534, 1.271, 16.87], [0.353, 4.465, 18.411], [9.182, 2.775, 21.029], [0.357, 1.049, 18.36], [2.818, 1.026, 20.754], [10.593, 4.522, 20.551], [5.441, 4.42, 14.464], [2.82, 8.028, 20.756], [5.344, 4.529, 20.566], [9.403, 7.798, 16.94], [10.549, 9.78, 22.502], [8.065, 1.024, 20.751], [6.685, 6.456, 18.267], [5.527, 8.068, 18.49], [2.664, 2.676, 14.947], [9.942, 3.772, 13.795], [7.507, 6.984, 10.964], [4.157, 9.704, 18.902], [9.15, 1.492, 14.185], [4.375, 2.97, 13.312], [2.522, 9.29, 15.042], [4.781, 7.374, 11.132], [4.644, 1.017, 14.363], [5.351, 6.669, 14.87], [0.563, 0.718, 14.061], [9.359, 1.521, 10.302], [1.277, 4.74, 14.349], [8.175, 0.001, 17.419], [3.181, 6.559, 15.023], [5.751, 5.033, 11.214], [8.431, 2.798, 17.213], [1.713, 4.586, 16.632], [5.732, 8.483, 14.072], [6.879, 4.178, 15.403]]}, "notes_on_the_results": {"known_limit": "Where our DFT code holds a lanthanide's 4f shell in the core, it uses pslibrary's PAW files with an added f projector. That projector was set by agreement with VASP, so a repeat in VASP isn't wholly independent. "}, "run_times": ["melt and quench of 2 cells with the learned potential PET-MAD, 64 runs (164 atoms): 3,037 to 5,929 s each on 4 vCPUs (AMD EPYC, Intel Xeon).", "r²SCAN relaxation in our DFT code, 127 runs (164 atoms): 94 to 840 s each on 16 vCPUs (AMD EPYC, Intel Xeon).", "HSE06 single point in our DFT code, 4 runs (164 atoms): 530 to 1,198 s each on 16 vCPUs (AMD EPYC, Intel Xeon)."]}